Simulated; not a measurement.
{"material": "amorphous SiO₂/largely crystalline HfO₂ with an oxide layer of 75% Sr and 25% Nb", "family": "dipole layers between amorphous silica and largely crystalline hafnia", "design": {"dopant": "Nb", "codopant": "Sr", "share": 75}, "added_cations_1e14_per_cm2": {"Nb": 1.81, "Sr": 5.44}, "method": "Learned potentials made this structure. NEP89 quenched the two films, and PET-MAD relaxed them, and then, with every mass set to 25 u, melted the middle of the stack at 5000 K, held it at 3200 K for 4.5 ps, cooled it to 1400 K in 9 ps and then to 100 K, and relaxed it. r²SCAN at 500 eV (PAW, Γ point, dipole correction) then relaxed it for up to 12 steps, towards 0.12 eV/Å. Atoms tagged 0 stayed where the potentials put them, and those tagged 2 moved as one body. The undoped stacks' and crystalline oxides' values were calculated beforehand in the DFT code, with the same PAW files. A threshold shift is the vacuum step of a blank, which is the same stack with a layer of HfO₂, less this stack's.", "check_against_measurements": "This method missed its check: for six elements, differences between mean shifts were 0.32 V off, where 0.25 was allowed and predicting no change gives 0.44. That supports a large change's direction, and not its size. The other quantities are unchecked. No measured shift was compared for Nb. Measured with Sr alone, in other stacks: the most negative of five caps of unknown dose (Kirsch et al., Applied Physics Letters, 2008), whose shifts were 0.25 to 0.6 V in size (Sivasubramani et al., VLSI Symposium 2007).", "limits": "There is no silicon channel, gate metal or fixed charge, and the layer was put at the interface by hand. The potentials have no explicit long-range electrostatics. PET-MAD's energies favour large dipoles more than r²SCAN's do, so it probably exaggerates differences between layers. The slab's free faces can set its gap. The melt's height is fixed by an assumed volume for each oxide, which the added thickness mostly repeats.", "note": "This is one small glass. Its step scatters from glass to glass by 0.6 to 1.2 V, depending on the layer, so only the mean of many is a prediction. A state's shares are as the DFT code divides it among the atoms, and another division would give other shares.", "zero_of_the_shifts": "The blank only adds HfO₂ to HfO₂, which should shift nothing, yet its vacuum step lies 0.26 ± 0.05 V from that of the stack with no layer, for an unknown cause. So the zero of these shifts is unsure by about that much, and those from the blank were mostly more negative than the measured ones.", "threshold_shift_of_all_cells_V": {"mean": -0.974, "standard_error": 0.083, "cells": 128, "mean_from_the_stack_with_no_layer": -0.709}, "r2SCAN": {"vacuum_step_hafnia_less_silica_eV": -0.015, "slab_gap_eV": 3.345, "highest_filled_state_shares": {"Si": 0.0, "O": 0.96, "Hf": 0.02, "Nb": 0.0, "Sr": 0.01}, "lowest_empty_state_shares": {"Si": 0.01, "O": 0.34, "Hf": 0.04, "Nb": 0.61, "Sr": 0.01}, "threshold_shift_V": -1.226, "largest_force_left_eV_per_angstrom": 0.096, "dopants": {"Nb": {"effective_coordination_number": 4.99, "oxygen_bond_angstrom": 1.948, "share_of_its_oxygens_on_Si": 0.09, "share_of_its_oxygens_on_Hf": 0.82}, "Sr": {"effective_coordination_number": 5.47, "oxygen_bond_angstrom": 2.535, "share_of_its_oxygens_on_Si": 0.5, "share_of_its_oxygens_on_Hf": 0.5}}, "Si_O_Si_bridges": 44, "oxygens_on_one_Si": 8, "O_O_bonds": 0}, "structure_from_the_learned_potentials": {"cell_angstrom": [10.5, 10.5, 29.0], "elements": "Si Si O O O O Si Si O Si Si Si O O Si O O O O O Si Si Si O Si Si O O Si Si O Si O O O O O Si Si O O O O O O O O O O O Si O Si O O O Si O O O Si O O O O O O O O Si Si O O O O O Hf Hf Hf O O O Hf O O O O O Hf O Hf O Hf O O O O Hf O O Hf O Hf Hf Hf O O Hf Hf O Hf O O O O O Hf O O O O O Hf Hf Hf O Hf O Hf O O O O O O Hf O O O O O Hf O Hf O O O Nb Nb Sr O O Sr O O O Sr Sr O O Sr O Sr", "tags": "1110111010001000001010101001111100010000111001100100101001011110011001011121111112121222212121211222122211121122221211122121211222111122222211211111111111111111111", "positions_angstrom": [[9.537, 9.284, 13.603], [8.089, 1.126, 9.092], [1.797, 5.645, 9.416], [2.651, 1.291, 7.117], [0.387, 9.486, 12.683], [6.703, 0.894, 14.559], [1.591, 0.01, 12.365], [8.625, 1.405, 6.008], [6.676, 6.872, 12.291], [2.862, 2.906, 7.048], [1.826, 6.92, 8.401], [10.411, 3.842, 5.958], [2.723, 3.959, 11.15], [6.499, 3.457, 7.281], [7.624, 4.631, 7.325], [4.256, 3.054, 6.126], [7.015, 5.874, 6.501], [8.949, 10.359, 5.585], [0.997, 1.353, 11.678], [7.37, 8.236, 5.46], [8.2, 1.393, 14.842], [3.783, 0.12, 7.155], [2.112, 4.069, 9.675], [3.461, 9.398, 6.124], [6.995, 8.422, 11.735], [7.291, 8.768, 8.666], [8.755, 1.414, 7.651], [3.867, 3.324, 13.414], [8.356, 4.068, 13.138], [7.54, 3.967, 10.177], [8.546, 2.591, 13.784], [3.192, 4.532, 12.614], [2.096, 7.242, 5.254], [6.136, 8.044, 7.776], [7.091, 1.838, 5.522], [0.821, 3.02, 9.625], [9.135, 4.276, 6.871], [0.604, 6.722, 5.742], [6.324, 7.329, 6.312], [3.176, 3.6, 8.506], [1.345, 0.408, 9.289], [5.706, 9.296, 12.051], [7.294, 2.406, 9.728], [7.843, 4.937, 8.889], [9.776, 2.42, 5.376], [7.422, 8.169, 10.166], [1.721, 8.294, 9.271], [1.421, 3.504, 6.541], [3.222, 7.095, 7.577], [8.556, 4.007, 11.471], [3.409, 7.758, 6.099], [8.639, 8.682, 7.707], [6.003, 5.385, 12.135], [4.869, 7.239, 5.59], [2.64, 9.806, 11.241], [10.0, 7.893, 5.477], [8.78, 8.806, 6.058], [8.295, 8.905, 12.61], [7.026, 10.352, 8.914], [6.149, 4.589, 10.742], [0.48, 1.502, 10.132], [2.208, 5.463, 13.455], [9.421, 1.026, 10.051], [5.224, 0.85, 6.93], [3.758, 9.966, 8.616], [9.169, 5.168, 13.925], [4.423, 5.644, 12.266], [0.204, 5.249, 5.121], [0.657, 6.54, 7.359], [2.418, 9.732, 9.581], [5.748, 2.313, 6.409], [9.298, 0.184, 14.463], [3.33, 4.047, 18.129], [1.861, 2.146, 16.282], [7.911, 2.452, 23.873], [6.088, 4.138, 18.084], [4.279, 7.569, 16.589], [4.745, 4.049, 19.717], [4.887, 7.827, 19.679], [3.151, 7.693, 18.457], [5.634, 6.755, 17.932], [2.661, 5.957, 23.867], [9.985, 7.729, 19.789], [10.353, 2.455, 23.816], [0.9, 2.507, 20.192], [7.913, 5.951, 23.868], [2.654, 9.456, 23.871], [10.306, 7.708, 21.859], [9.057, 7.704, 23.446], [0.625, 7.763, 18.193], [6.47, 9.452, 22.346], [8.546, 4.278, 18.165], [9.058, 0.701, 23.448], [0.884, 5.925, 20.184], [7.584, 4.199, 22.056], [2.685, 6.184, 16.518], [0.671, 0.642, 18.316], [3.805, 0.703, 23.446], [5.057, 0.702, 21.861], [7.586, 0.7, 22.06], [2.085, 2.395, 18.478], [5.057, 7.701, 21.859], [3.805, 7.705, 23.443], [3.807, 4.204, 23.448], [9.978, 0.582, 19.857], [6.133, 9.431, 20.255], [6.727, 4.484, 13.291], [1.221, 5.957, 22.34], [5.826, 10.298, 16.286], [5.032, 9.178, 17.853], [6.471, 5.951, 22.345], [7.585, 7.704, 22.058], [5.057, 4.203, 21.863], [10.308, 0.703, 21.86], [8.976, 9.44, 19.321], [10.354, 5.956, 23.813], [2.227, 5.831, 18.534], [1.86, 9.554, 16.457], [3.669, 2.295, 19.871], [2.335, 7.708, 22.052], [2.336, 0.707, 22.055], [3.72, 5.818, 19.931], [6.47, 2.449, 22.346], [7.402, 2.527, 18.255], [1.218, 9.457, 22.341], [6.249, 2.465, 20.131], [4.9, 0.53, 19.61], [10.349, 9.457, 23.816], [1.222, 2.456, 22.343], [2.66, 2.456, 23.872], [0.822, 4.214, 18.196], [6.096, 1.023, 17.952], [8.844, 6.036, 19.866], [4.394, 1.345, 15.586], [5.096, 9.452, 23.814], [9.058, 4.201, 23.444], [5.102, 2.452, 23.82], [5.103, 5.956, 23.819], [7.906, 9.453, 23.879], [2.336, 4.206, 22.056], [6.285, 6.024, 20.2], [10.017, 4.211, 19.688], [10.308, 4.202, 21.858], [2.106, 9.463, 18.578], [7.26, 9.095, 15.944], [8.284, 1.764, 16.439], [4.307, 9.22, 15.31], [2.691, 0.602, 15.741], [7.348, 5.821, 18.499], [7.518, 6.902, 14.932], [9.802, 8.103, 14.652], [8.901, 2.251, 19.575], [4.012, 7.888, 13.223], [5.081, 6.527, 15.115], [2.481, 0.297, 13.692], [8.283, 6.896, 17.37], [4.105, 4.188, 15.714], [4.923, 1.169, 13.041], [3.559, 9.556, 20.04], [0.884, 9.408, 20.269], [9.49, 9.354, 16.796], [3.224, 0.683, 17.969], [0.597, 6.017, 15.067]]}, "structure_after_r2SCAN": {"cell_angstrom": [10.5, 10.5, 29.0], "elements": "Si Si O O O O Si Si O Si Si Si O O Si O O O O O Si Si Si O Si Si O O Si Si O Si O O O O O Si Si O O O O O O O O O O O Si O Si O O O Si O O O Si O O O O O O O O Si Si O O O O O Hf Hf Hf O O O Hf O O O O O Hf O Hf O Hf O O O O Hf O O Hf O Hf Hf Hf O O Hf Hf O Hf O O O O O Hf O O O O O Hf Hf Hf O Hf O Hf O O O O O O Hf O O O O O Hf O Hf O O O Nb Nb Sr O O Sr O O O Sr Sr O O Sr O Sr", "tags": "1110111010001000001010101001111100010000111001100100101001011110011001011121111112121222212121211222122211121122221211122121211222111122222211211111111111111111111", "positions_angstrom": [[9.545, 9.117, 13.377], [8.088, 1.111, 9.085], [1.803, 5.64, 9.406], [2.651, 1.291, 7.117], [0.344, 9.371, 12.4], [6.694, 0.638, 14.236], [1.535, -0.059, 12.241], [8.625, 1.405, 6.008], [6.678, 6.716, 12.166], [2.862, 2.906, 7.048], [1.826, 6.92, 8.401], [10.411, 3.842, 5.958], [2.655, 3.835, 11.09], [6.499, 3.457, 7.281], [7.624, 4.631, 7.325], [4.256, 3.054, 6.126], [7.015, 5.874, 6.501], [8.949, 10.359, 5.585], [0.982, 1.328, 11.61], [7.37, 8.236, 5.46], [8.17, 1.161, 14.58], [3.783, 0.12, 7.155], [2.064, 4.047, 9.636], [3.461, 9.398, 6.124], [6.934, 8.277, 11.645], [7.291, 8.768, 8.666], [8.755, 1.414, 7.651], [3.805, 3.244, 13.315], [8.312, 3.923, 13.05], [7.519, 3.929, 10.135], [8.501, 2.414, 13.587], [3.133, 4.459, 12.525], [2.096, 7.242, 5.254], [6.136, 8.044, 7.776], [7.091, 1.838, 5.522], [0.769, 3.005, 9.531], [9.135, 4.276, 6.871], [0.604, 6.722, 5.742], [6.324, 7.329, 6.312], [3.176, 3.6, 8.506], [1.306, 0.397, 9.216], [5.617, 9.118, 11.903], [7.274, 2.381, 9.668], [7.843, 4.937, 8.889], [9.776, 2.42, 5.376], [7.428, 8.078, 10.097], [1.684, 8.304, 9.22], [1.421, 3.504, 6.541], [3.222, 7.095, 7.577], [8.549, 3.959, 11.397], [3.409, 7.758, 6.099], [8.639, 8.682, 7.707], [5.948, 5.261, 12.068], [4.869, 7.239, 5.59], [2.65, 9.808, 11.148], [10.0, 7.893, 5.477], [8.78, 8.806, 6.058], [8.238, 8.777, 12.479], [7.026, 10.352, 8.914], [6.098, 4.467, 10.672], [0.456, 1.492, 10.076], [2.124, 5.469, 13.227], [9.404, 0.999, 10.041], [5.224, 0.85, 6.93], [3.758, 9.966, 8.616], [9.115, 4.99, 13.879], [4.374, 5.532, 12.126], [0.204, 5.249, 5.121], [0.657, 6.54, 7.359], [2.389, 9.736, 9.522], [5.748, 2.313, 6.409], [9.328, 0.017, 14.223], [3.303, 3.704, 17.832], [1.8, 1.821, 16.039], [7.859, 2.1, 23.543], [6.048, 3.83, 17.729], [4.235, 7.334, 16.29], [4.712, 3.709, 19.407], [4.864, 7.493, 19.367], [3.139, 7.357, 18.17], [5.619, 6.458, 17.595], [2.609, 5.605, 23.537], [9.951, 7.374, 19.45], [10.301, 2.103, 23.486], [0.852, 2.156, 19.866], [7.861, 5.599, 23.538], [2.602, 9.104, 23.541], [10.255, 7.356, 21.529], [9.006, 7.352, 23.116], [0.604, 7.413, 17.846], [6.419, 9.1, 22.016], [8.515, 3.954, 17.867], [9.006, 0.349, 23.118], [0.842, 5.594, 19.852], [7.532, 3.846, 21.726], [2.724, 5.857, 16.24], [0.64, 0.274, 17.992], [3.753, 0.351, 23.116], [5.005, 0.35, 21.531], [7.534, 0.348, 21.73], [2.042, 2.074, 18.185], [5.006, 7.349, 21.529], [3.753, 7.353, 23.113], [3.755, 3.852, 23.118], [9.938, 0.23, 19.537], [6.099, 9.088, 19.921], [6.677, 4.334, 13.203], [1.169, 5.605, 22.01], [5.849, 10.055, 15.996], [4.996, 8.891, 17.533], [6.419, 5.599, 22.015], [7.533, 7.351, 21.728], [5.005, 3.85, 21.533], [10.256, 0.351, 21.53], [8.948, 9.094, 18.994], [10.302, 5.604, 23.483], [2.217, 5.494, 18.236], [1.942, 9.164, 16.157], [3.629, 1.96, 19.571], [2.283, 7.355, 21.722], [2.284, 0.354, 21.724], [3.688, 5.474, 19.627], [6.418, 2.097, 22.016], [7.36, 2.22, 17.973], [1.166, 9.104, 22.011], [6.218, 2.164, 19.815], [4.858, 0.19, 19.304], [10.297, 9.104, 23.485], [1.17, 2.103, 22.013], [2.608, 2.104, 23.542], [0.792, 3.885, 17.886], [6.04, 0.738, 17.667], [8.801, 5.693, 19.574], [4.407, 1.14, 15.351], [5.044, 9.1, 23.484], [9.006, 3.848, 23.113], [5.05, 2.1, 23.49], [5.052, 5.604, 23.489], [7.854, 9.1, 23.549], [2.284, 3.853, 21.726], [6.244, 5.674, 19.863], [9.982, 3.874, 19.373], [10.256, 3.849, 21.528], [2.08, 9.107, 18.279], [7.335, 8.914, 15.711], [8.223, 1.484, 16.178], [4.327, 9.024, 15.011], [2.737, 0.324, 15.584], [7.323, 5.504, 18.187], [7.505, 6.763, 14.719], [9.855, 7.926, 14.391], [8.874, 1.905, 19.258], [3.816, 7.749, 12.993], [5.072, 6.349, 14.811], [2.416, 0.146, 13.562], [8.295, 6.598, 17.112], [4.319, 3.956, 15.578], [4.833, 1.023, 12.84], [3.523, 9.219, 19.73], [0.84, 9.046, 19.938], [9.557, 9.146, 16.519], [3.199, 0.352, 17.681], [0.575, 5.831, 14.964]]}, "run_times": ["melt and quench of 2 cells with the learned potential PET-MAD, 64 runs (163 atoms): 3,030 to 8,620 s each on 4 vCPUs (AMD EPYC, Intel Xeon).", "r²SCAN relaxation, 128 runs (163 atoms): 146 to 1,236 s each on 16 vCPUs (AMD EPYC, Intel Xeon).", "HSE06 single point, 4 runs (163 atoms): 432 to 804 s each on 16 vCPUs (AMD EPYC)."]}